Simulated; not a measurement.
{"material": "Pd(111) on HfSiO₄(101) (zircon structure)", "family": "metal films on oxides and halides", "design": {"metal": "Pd(111)", "substrate": "HfSiO4(101)"}, "interface": "Pd(111) on HfSiO₄(101) (zircon structure)", "metal_structure": "fcc", "model": "A clean film on a clean face, at 0 K. It is strained to a common cell with at least six of its atoms to a layer, and never to a smaller one or a multiple of that, even where the two lattices match, so it usually meets the face at many different sites. The work of adhesion is the work to part them, or twice the metal's surface energy if that is less. The contact angle follows from it by the Young–Dupré equation.", "method": "r²SCAN+rVV10 with PAW at 450 eV, in the DFT code. The learned potential PET-MAD searched for the face's reconstruction and the film's placing, and DFT relaxed the lowest that it found, with the ceramic's lower half held and the film's outer layers rigid. There is no dipole correction. Each material's crystal and surface energy, and an insulator's band edges, were calculated once beforehand, and aren't among this design's timed runs.", "check_against_measurements": {"summary": "The work of adhesion was compared with published wetting, mostly read at second hand (Harding 1970, Ogino 1973, Li 1992, Gladkikh 2015, and others). Nearly all is of liquid drops, whose works were divided by 0.78, the median ratio of the liquids' measured tensions to the calculated surface energies. On 46 pairs, changes were 0.73 J/m² off, against 0.84 for predicting none, but changes of substrate alone were no better than predicting none, and Fe, Co and Ni on silica came out about 1 J/m² too low. So the least change is supported only for a change of metal. A single contact angle, fitted to all pairs, does better, at 0.60. Pairs that reacted in the laboratory were left out, though some are allowed here, such as Ti on MgO. The angle was not scored, and the height and the barrier are unchecked. Three pairs that were found later, on Y₂O₃ and BaTiO₃, were missed by 0.4 to 0.6 J/m², and leave those figures nearly as they are. Only 16 of the listed crystals were compared, so the rest are unchecked, as are films of Sb, Bi and compounds.", "properties": {"work of adhesion": {"bar": "missed, with an error in a change of 0.73 J/m² where at most 0.45 was allowed, and 73% of signs right where 80% were needed", "least_change_taken_as_resolved": "0.8 J/m²"}}, "failed": {"a work of adhesion's change between two substrates": "an error in a change of 0.68 J/m², against a bar of 0.45 and 0.60 for predicting no change"}}, "work_of_adhesion_J_per_m2": 1.29, "work_to_part_J_per_m2": 1.29, "work_to_part_before_sides_relax_J_per_m2": 1.48, "work_to_part_by_PET_MAD_J_per_m2": 0.88, "given_back_as_sides_relax_J_per_m2": {"film": 0.05, "ceramic": 0.14}, "contact_angle_degrees": 108, "metal_surface_energy_J_per_m2": 1.89, "ceramic_surface_energy_mean_of_both_faces_J_per_m2": 2.01, "first_layer_above_highest_ceramic_atom_angstrom": 2.28, "first_layer_to_nearest_ceramic_atom": {"Pd–Hf": {"least_angstrom": 2.6, "mean_angstrom": 3.18, "film_atoms": 14, "film_atoms_near_the_least": 4, "near_means_within_angstrom": 0.35}, "Pd–O": {"least_angstrom": 2.33, "mean_angstrom": 2.76, "film_atoms": 14, "film_atoms_near_the_least": 5, "near_means_within_angstrom": 0.35}, "Pd–Si": {"least_angstrom": 3.13, "mean_angstrom": 3.76, "film_atoms": 14, "film_atoms_near_the_least": 5, "near_means_within_angstrom": 0.35}}, "in_the_top_angstrom_of_a_cell_of_the_bare_face": "4 O, 1 Hf and 1 Si", "area_angstrom2": 87.4, "film_principal_strains": [0.0101, -0.0578], "angle_as_laid_between_film_shortest_in_plane_bond_and_face_shortest_repeat_degrees": 0.0, "k_mesh": [5, 2, 1], "electron_barrier_with_HSE06_edges_eV": 4.56, "ceramic_HSE06_gap_on_its_mesh_eV": 7.3, "barrier_range_over_the_middle_atoms_eV": 0.8, "barrier_definition": "The bulk's HSE06 conduction edge, lined up on the electrostatic potential at the slab's middle atoms, less the slab's r²SCAN+rVV10 Fermi level. The range is the span of those atoms' line-ups. That span is between single sites of a thin, relaxed slab, and isn't the mean's error. In 173 test designs the innermost atoms alone moved the mean by at most about 0.25 eV.", "bulk_HSE06_and_r2SCAN_edges_seconds_on_16_CPUs": 36, "structure_relaxed_by_PET_MAD": {"cell_angstrom": [[5.518, 0.0, 0.0], [0.684, 15.834, 0.0], [0.0, 0.0, 27.498]], "elements": ["Hf", "Hf", "Hf", "O", "O", "O", "O", "O", "O", "O", "O", "O", "O", "O", "O", "Si", "Si", "Si", "Si", "Si", "Si", "O", "O", "O", "O", "O", "O", "O", "O", "O", "O", "O", "O", "Hf", "Hf", "Hf", "Hf", "Hf", "Hf", "O", "O", "O", "O", "O", "O", "O", "O", "O", "O", "O", "O", "Si", "Si", "Si", "Si", "Si", "Si", "O", "O", "O", "O", "O", "O", "O", "O", "O", "O", "O", "O", "Hf", "Hf", "Hf", "Pd", "Pd", "Pd", "Pd", "Pd", "Pd", "Pd", "Pd", "Pd", "Pd", "Pd", "Pd", "Pd", "Pd", "Pd", "Pd", "Pd", "Pd", "Pd", "Pd", "Pd", "Pd", "Pd", "Pd", "Pd", "Pd", "Pd", "Pd", "Pd", "Pd", "Pd", "Pd", "Pd", "Pd", "Pd", "Pd", "Pd", "Pd", "Pd", "Pd", "Pd", "Pd", "Pd", "Pd", "Pd", "Pd", "Pd", "Pd", "Pd", "Pd", "Pd", "Pd", "Pd", "Pd", "Pd", "Pd"], "positions_angstrom": [[0.787, 1.461, 5.626], [4.694, 6.739, 5.626], [3.083, 12.017, 5.626], [1.772, 3.197, 5.501], [5.679, 8.475, 5.501], [4.068, 13.753, 5.501], [3.321, 5.29, 5.5], [1.71, 10.568, 5.5], [4.933, 0.012, 5.5], [4.683, 2.662, 5.895], [3.071, 7.94, 5.895], [1.46, 13.218, 5.895], [2.343, 0.309, 6.289], [0.731, 5.587, 6.289], [4.638, 10.865, 6.289], [2.073, 4.594, 6.246], [0.462, 9.872, 6.246], [4.368, 15.15, 6.246], [4.738, 2.62, 7.476], [3.127, 7.898, 7.476], [1.516, 13.176, 7.476], [0.556, 1.631, 7.64], [4.463, 6.909, 7.64], [2.851, 12.187, 7.64], [2.191, 4.507, 7.919], [0.579, 9.785, 7.919], [4.486, 15.063, 7.919], [3.47, 2.039, 8.279], [1.858, 7.317, 8.279], [5.765, 12.595, 8.279], [4.924, 4.003, 8.279], [3.313, 9.281, 8.279], [1.701, 14.559, 8.279], [2.064, 0.515, 8.593], [0.452, 5.793, 8.593], [4.359, 11.071, 8.593], [3.159, 3.799, 9.656], [1.543, 9.073, 9.651], [5.43, 14.354, 9.653], [0.292, 0.297, 9.989], [4.229, 5.574, 10.001], [2.612, 10.852, 10.017], [1.773, 2.249, 10.015], [5.669, 7.539, 10.001], [4.044, 12.821, 10.01], [1.434, 5.068, 10.371], [5.365, 10.366, 10.317], [3.701, 15.614, 10.356], [4.688, 2.704, 10.648], [3.042, 7.929, 10.651], [1.41, 13.234, 10.653], [0.463, 1.693, 10.786], [4.381, 6.974, 10.804], [2.744, 12.264, 10.799], [1.626, 4.96, 12.012], [5.461, 10.241, 11.963], [3.819, 15.547, 12.01], [2.956, 4.012, 11.938], [1.259, 9.261, 11.953], [5.138, 14.564, 12.001], [0.51, 1.598, 12.38], [4.471, 6.921, 12.398], [2.809, 12.237, 12.399], [0.432, 4.26, 12.852], [4.166, 9.612, 12.657], [2.541, 14.924, 12.797], [3.353, 1.137, 12.743], [1.868, 6.343, 12.81], [5.687, 11.617, 12.78], [4.443, 2.847, 12.747], [2.804, 8.161, 12.733], [1.15, 13.412, 12.749], [3.667, 13.138, 15.163], [4.962, 15.392, 15.15], [3.835, 8.664, 15.234], [5.142, 10.933, 15.016], [0.899, 13.148, 15.353], [2.198, 15.387, 15.003], [2.762, 1.811, 15.02], [3.978, 4.125, 15.176], [5.225, 6.411, 15.019], [1.054, 8.651, 15.144], [2.372, 10.903, 15.126], [5.519, 1.811, 15.197], [1.188, 4.092, 14.996], [2.474, 6.356, 15.033], [2.249, 12.484, 17.523], [3.498, 14.763, 17.428], [2.406, 7.971, 17.45], [3.714, 10.24, 17.445], [4.974, 12.499, 17.505], [0.747, 14.784, 17.477], [1.353, 1.178, 17.44], [2.56, 3.453, 17.366], [3.854, 5.728, 17.412], [5.183, 7.96, 17.477], [0.937, 10.242, 17.419], [4.08, 1.201, 17.449], [5.348, 3.454, 17.459], [1.096, 5.711, 17.387], [0.825, 11.82, 19.751], [2.106, 14.082, 19.751], [1.024, 7.296, 19.751], [2.304, 9.558, 19.751], [3.584, 11.82, 19.751], [4.865, 14.082, 19.751], [-0.057, 0.51, 19.751], [1.223, 2.772, 19.751], [2.503, 5.034, 19.751], [3.783, 7.296, 19.751], [5.064, 9.558, 19.751], [2.702, 0.51, 19.751], [3.982, 2.772, 19.751], [5.262, 5.034, 19.751], [3.518, 13.328, 21.998], [4.798, 15.59, 21.998], [3.717, 8.804, 21.998], [4.997, 11.066, 21.998], [0.759, 13.328, 21.998], [2.039, 15.59, 21.998], [2.636, 2.018, 21.998], [3.916, 4.28, 21.998], [5.196, 6.542, 21.998], [0.958, 8.804, 21.998], [2.238, 11.066, 21.998], [5.395, 2.018, 21.998], [1.156, 4.28, 21.998], [2.437, 6.542, 21.998]]}, "structure_relaxed_by_DFT": {"cell_angstrom": [[5.518, 0.0, 0.0], [0.684, 15.834, 0.0], [0.0, 0.0, 27.498]], "elements": ["Hf", "Hf", "Hf", "O", "O", "O", "O", "O", "O", "O", "O", "O", "O", "O", "O", "Si", "Si", "Si", "Si", "Si", "Si", "O", "O", "O", "O", "O", "O", "O", "O", "O", "O", "O", "O", "Hf", "Hf", "Hf", "Hf", "Hf", "Hf", "O", "O", "O", "O", "O", "O", "O", "O", "O", "O", "O", "O", "Si", "Si", "Si", "Si", "Si", "Si", "O", "O", "O", "O", "O", "O", "O", "O", "O", "O", "O", "O", "Hf", "Hf", "Hf", "Pd", "Pd", "Pd", "Pd", "Pd", "Pd", "Pd", "Pd", "Pd", "Pd", "Pd", "Pd", "Pd", "Pd", "Pd", "Pd", "Pd", "Pd", "Pd", "Pd", "Pd", "Pd", "Pd", "Pd", "Pd", "Pd", "Pd", "Pd", "Pd", "Pd", "Pd", "Pd", "Pd", "Pd", "Pd", "Pd", "Pd", "Pd", "Pd", "Pd", "Pd", "Pd", "Pd", "Pd", "Pd", "Pd", "Pd", "Pd", "Pd", "Pd", "Pd", "Pd", "Pd", "Pd", "Pd", "Pd"], "positions_angstrom": [[0.787, 1.461, 5.626], [4.694, 6.739, 5.626], [3.083, 12.017, 5.626], [1.772, 3.197, 5.501], [5.679, 8.475, 5.501], [4.068, 13.753, 5.501], [3.321, 5.29, 5.5], [1.71, 10.568, 5.5], [4.933, 0.012, 5.5], [4.683, 2.662, 5.895], [3.071, 7.94, 5.895], [1.46, 13.218, 5.895], [2.343, 0.309, 6.289], [0.731, 5.587, 6.289], [4.638, 10.865, 6.289], [2.073, 4.594, 6.246], [0.462, 9.872, 6.246], [4.368, 15.15, 6.246], [4.738, 2.62, 7.476], [3.127, 7.898, 7.476], [1.516, 13.176, 7.476], [0.556, 1.631, 7.64], [4.463, 6.909, 7.64], [2.851, 12.187, 7.64], [2.191, 4.507, 7.919], [0.579, 9.785, 7.919], [4.486, 15.063, 7.919], [3.47, 2.039, 8.279], [1.858, 7.317, 8.279], [5.765, 12.595, 8.279], [4.924, 4.003, 8.279], [3.313, 9.281, 8.279], [1.701, 14.559, 8.279], [2.064, 0.515, 8.593], [0.452, 5.793, 8.593], [4.359, 11.071, 8.593], [3.163, 3.796, 9.655], [1.547, 9.069, 9.651], [5.438, 14.353, 9.651], [0.297, 0.298, 9.994], [4.228, 5.577, 10.004], [2.613, 10.852, 10.018], [1.771, 2.251, 10.013], [5.668, 7.54, 10.002], [4.049, 12.822, 10.011], [1.433, 5.072, 10.347], [5.361, 10.361, 10.303], [3.709, 15.621, 10.336], [4.685, 2.701, 10.638], [3.043, 7.934, 10.649], [1.418, 13.235, 10.643], [0.462, 1.698, 10.788], [4.38, 6.977, 10.808], [2.75, 12.264, 10.802], [1.618, 4.965, 11.985], [5.46, 10.248, 11.947], [3.822, 15.553, 11.987], [2.947, 4.01, 11.919], [1.258, 9.264, 11.941], [5.144, 14.57, 11.982], [0.506, 1.616, 12.385], [4.465, 6.933, 12.407], [2.809, 12.241, 12.404], [0.414, 4.273, 12.809], [4.165, 9.62, 12.648], [2.541, 14.923, 12.75], [3.368, 1.14, 12.719], [1.869, 6.354, 12.768], [5.696, 11.636, 12.732], [4.438, 2.864, 12.747], [2.798, 8.169, 12.743], [1.152, 13.423, 12.741], [3.665, 13.112, 15.115], [4.959, 15.373, 15.124], [3.846, 8.627, 15.213], [5.135, 10.893, 14.996], [0.889, 13.12, 15.308], [2.192, 15.364, 15.009], [2.772, 1.786, 15.007], [4.008, 4.094, 15.17], [5.259, 6.374, 14.96], [1.069, 8.621, 15.115], [2.375, 10.873, 15.074], [5.53, 1.79, 15.147], [1.227, 4.065, 15.006], [2.504, 6.331, 15.03], [2.249, 12.477, 17.465], [3.49, 14.757, 17.395], [2.404, 7.966, 17.419], [3.707, 10.232, 17.407], [4.964, 12.488, 17.457], [0.74, 14.776, 17.436], [1.348, 1.174, 17.393], [2.56, 3.451, 17.352], [3.859, 5.729, 17.374], [5.185, 7.953, 17.44], [0.929, 10.24, 17.382], [4.072, 1.199, 17.409], [5.354, 3.446, 17.43], [1.096, 5.708, 17.349], [0.808, 11.827, 19.705], [2.088, 14.089, 19.705], [1.006, 7.303, 19.705], [2.287, 9.565, 19.705], [3.567, 11.827, 19.705], [4.847, 14.089, 19.705], [-0.075, 0.517, 19.705], [1.205, 2.779, 19.705], [2.485, 5.041, 19.705], [3.766, 7.303, 19.705], [5.046, 9.565, 19.705], [2.684, 0.517, 19.705], [3.964, 2.779, 19.705], [5.244, 5.041, 19.705], [3.501, 13.335, 21.951], [4.781, 15.597, 21.951], [3.699, 8.811, 21.951], [4.98, 11.073, 21.951], [0.741, 13.335, 21.951], [2.022, 15.597, 21.951], [2.618, 2.025, 21.951], [3.898, 4.287, 21.951], [5.178, 6.549, 21.951], [0.94, 8.811, 21.951], [2.22, 11.073, 21.951], [5.377, 2.025, 21.951], [1.139, 4.287, 21.951], [2.419, 6.549, 21.951]]}, "run_times": ["search of a film's placings with PET-MAD (128 atoms): 63 s on 16 vCPUs (Intel Xeon).", "r²SCAN+rVV10 relaxation of a slab, 5 runs (56 to 128 atoms): 48 to 359 s each on 16 vCPUs (AMD EPYC, Intel Xeon).", "r²SCAN+rVV10 levels of a slab (128 atoms): 163 s on 16 vCPUs (AMD EPYC)."]}